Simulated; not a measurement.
{"fragment": "Rh(CH2CHCH2)", "formula": "RhC3H5", "covered_by": "Cl*, 10 in the cell, or 6.3 a nm²", "face": "MnP-type RhSi(011)", "about": "Part of a network of reactions for the thermal atomic layer deposition of RhSi on itself. The slab was cut from the crystal at rev-vdW-DF2's lattice (a = 5.570, b = 3.107, c = 6.393 Å), and is 7.0 Å thick, with its lowest 50% of atoms held and Si outermost. In rev-vdW-DF2 it had the lowest surface energy of 38 endings of 9 low-index faces that aren't polar, each in its smallest cell, at chemical potentials midway between those of the film's equilibria with its two neighbouring solids. In rev-vdW-DF2's tests of this slab with Cl, CO and an adatom, a finer k-mesh than the energies' moved an energy of adsorption by up to 0.02 eV (1.2%), and more held layers by 0.05 eV (3.8%), where the percentages are of those energies' mean size. The film is taken to be this form of the crystal, though it may grow in another, or be amorphous.", "method": "Plane-wave PAW DFT in our DFT code. rev-vdW-DF2 made the structures and vibrations, from starts that learned potentials proposed, and r²SCAN+rVV10, optB88-vdW and RPBE are single points on those structures. optB88-vdW is close kin to rev-vdW-DF2, so their agreement shows little. RPBE has no dispersion, so it binds large fragments too weakly, to the slab and to each other. A star marks what is adsorbed. Energies are electronic, with no zero-point energy unless they say so. PET-MAD ran with D3 dispersion. The slab is Rh48Si48, with its lowest 48 atoms held, in a cell of 1.58 nm² by 22.5 Å, with a dipole correction. Its k-mesh is 2×2 shifted for structures and 2×2 shifted for energies, which are extrapolated from a Gaussian smearing of 0.2 eV. Each energy had a search for lower electronic states. rev-vdW-DF2's also tested for a magnet, and the other methods have spin only where it found one. In a bond or a structure the slab's atoms are marked (s) and the layer's (l), and z is from the slab's highest atom under the layer alone. Atoms count as bonded within 1.22 times the sum of their covalent radii plus 0.1 Å, and hollows of different stacking aren't told apart. Wavenumbers are with the slab held still, so by the reduced mass the stretch of a bond to one of its atoms is too low, by up to about half where that atom is much the lighter. The layer is held still too, so the stretch of a heavy atom's bond to one of its light atoms can be several times too low. The layer's copies are spectators, and whatever the equation names is added to them. Every structure has that same count, which stay whole on the slab but are arranged anew, and its energy is taken against the layer alone, as its own search arranged it, which needn't be the lowest way. What is added can squeeze the spectators into the rest of a small cell, which can cost more than on a wide face at this coverage. Only a metal atom that is added, bare or in a complex, may bond to spectators, and not if one of its ligands is their like. Any other bond to one counts as another species, and so as another step. Whether such a layer would form, or last at a process's temperature, isn't tested here.", "the_layer_alone_in_rev-vdW-DF2": {"copies_by_their_bonds": {"Cl to 1 Si": 8, "Cl to 2 Rh": 2}}, "known_errors": ["Against 9 binding energies of H, O and small molecules on Ru, Rh and Ir, derived from measurements, the mean absolute error was 0.33 eV (29% of the mean size) in rev-vdW-DF2, 0.49 (43%) in r²SCAN+rVV10, 0.33 (29%) in optB88-vdW and 0.29 (25%) in RPBE. In rev-vdW-DF2, all of them were too strong. RPBE's error is mostly that of NH₃ and two alkanes, which it binds too weakly or not at all. In rev-vdW-DF2, 7 differences between them of over 0.2 eV (0.61 on average) were 25% off, and 100% had the right sign. So rev-vdW-DF2 missed our pass mark (0.2 eV and 25%, with differences under 50% off and 85% right in sign). Trends between faces are barely tested. No measured case had a halogen, a precursor or a large ligand, or was on Mo or a compound.", "In all 26 whole reactions that were checked against tabulated enthalpies (of metal halides, carbonyls and RuO₄), all four methods put the way from the gaseous precursor to the film too far uphill, by a mean 1.6 to 1.9 eV a molecule (47% to 57% of the mean size). Their spread doesn't show this error, and how it's shared among the steps is unknown.", "That check is of clean faces. Among spectators only two values were checked, water's binding among O on Ru and CO's barrier to burning among O on Rh (with 0.44 of a layer, against the measured 0.5), and the mean absolute error was 0.18 eV (20% of the mean size) in rev-vdW-DF2, 0.33 (37%) in r²SCAN+rVV10, 0.18 (21%) in optB88-vdW and 0.27 (30%) in RPBE. These are too few for a pass.", "A lower arrangement may exist. A fragment that is no step's reactant has seldom had such a start.", "Of 161 random states and tops on covered faces, a search twice as long from another seed found one lower by over 0.1 eV for 29 (18%), by 1.12 eV at most, and only a higher one for 25. It found one for 1 of the 2 that had none.", "In 14 random cases with no spin in the narrower cells, VASP's r²SCAN+rVV10 gave the saddles' heights over their two ends within 0.008 eV of this program's on average (1.0% of their mean size), and 0.04 eV at worst."], "search": "The learned potential PET-MAD relaxed 64 starts, and then 32 changes to the lowest. Some were set aside, as it broke up (1 start). Another learned potential relaxed the lowest again. DFT relaxed 2 of the proposed structures.", "reaction": "Rh(solid) + 3 CH4(g) → Rh(CH2CHCH2)* + 3.5 H2(g)", "its_energy_eV": {"covered": {"rev-vdW-DF2": 2.22, "r²SCAN+rVV10": 2.47, "optB88-vdW": 2.11, "RPBE": 3.47, "range": "1.36 eV, 53% of their mean size (0.36 eV without RPBE)", "signs": "agree"}, "clean": {"rev-vdW-DF2": 2.09, "r²SCAN+rVV10": 2.29, "optB88-vdW": 2.06, "RPBE": 2.82}}, "rise_from_the_clean_face_eV": {"rev-vdW-DF2": 0.12, "r²SCAN+rVV10": 0.18, "optB88-vdW": 0.05, "RPBE": 0.65, "range": "0.60 eV, 240% of their mean size (0.13 eV without RPBE)", "signs": "agree"}, "in_rev-vdW-DF2": {"bonded": "Rh to 4 Rh and 2 Si", "bonded_on_the_clean_face": "Rh to 4 Rh and 2 Si", "bonds_to_the_slab_Å": {"Rh1–Si(s)": [2.25, 2.4], "Rh1–Rh(s)": [2.74, 2.82, 2.89, 2.99]}, "own_bonds_Å": {"Rh1–C2": 2.2, "C2–H3": 1.09, "C2–H4": 1.09, "Rh1–C5": 2.17, "C2–C5": 1.42, "C5–H6": 1.09, "Rh1–C7": 2.19, "C5–C7": 1.42, "C7–H8": 1.09, "C7–H9": 1.09}, "bader_charge_e": -0.27, "bader_charges_e": {"Rh1": -0.32, "C2": -0.12, "H3": 0.06, "H4": 0.06, "C5": -0.05, "H6": 0.07, "C7": -0.12, "H8": 0.07, "H9": 0.06}, "work_function_eV": {"the_layer_alone": 6.02, "with_it": 5.71}, "wavenumbers_cm-1": "76 89 118 149 154 179 338 351 393 516 715 744 899 916 928 983 1002 1195 1213 1376 1447 1473 3030 3033 3083 3123 3125", "to_the_nearest_spectators_Å": ["H8–Cl(l) 2.75", "H4–Cl(l) 2.83", "H4–Cl(l) 2.89"], "structure_Å": "Rh1 0.00 0.00 0.68; C2 0.24 1.37 2.39; H3 1.16 1.95 2.45; H4 -0.69 1.94 2.36; C5 0.22 0.03 2.84; H6 1.14 -0.43 3.22; C7 -0.90 -0.78 2.53; H8 -1.89 -0.33 2.46; H9 -0.87 -1.85 2.71; Si(s) -0.09 0.08 -1.71; Rh(s) -2.42 -0.21 -1.06; Rh(s) 1.99 1.23 -1.00; Rh(s) -0.74 2.29 -0.79; Rh(s) -0.36 -2.25 -0.83; Si(s) 1.86 -1.17 0.21; Cl(l) -4.42 -1.33 2.06; Cl(l) -3.49 2.23 1.98; Cl(l) -0.91 4.81 2.05"}, "run_times": ["a search for a fragment's layers with the learned potential PET-MAD (116 atoms): 2,883 s on 16 vCPUs (AMD EPYC).", "anneals by molecular dynamics, and relaxations with a learned potential, and not DFT (106 atoms): 41 s on one shared H100.", "relaxations with a learned potential, and not DFT, 2 runs (106 to 115 atoms): 1 to 2 s each on one shared H100.", "rev-vdW-DF2 relaxation of a slab in our DFT code, 7 runs (106 to 115 atoms): 92 to 267 s each on 16 vCPUs (AMD EPYC, Intel Xeon).", "rev-vdW-DF2 single point on a slab in our DFT code, with a search for lower electronic states, 3 runs (106 to 115 atoms): 38 to 342 s each on 16 vCPUs (AMD EPYC, Intel Xeon).", "a search for a fragment's poses with the learned potential PET-MAD (105 atoms): 598 s on 16 vCPUs (AMD EPYC).", "a search for a fragment's poses among spectators with the learned potential PET-MAD (115 atoms): 452 s on 16 vCPUs (AMD EPYC).", "r²SCAN+rVV10 single point on a slab in our DFT code, with a search for lower electronic states, 2 runs (106 to 115 atoms): 125 to 162 s each on 16 vCPUs (AMD EPYC).", "optB88-vdW single point on a slab in our DFT code, with a search for lower electronic states, 2 runs (106 to 115 atoms): 56 to 75 s each on 16 vCPUs (AMD EPYC).", "RPBE single point on a slab in our DFT code, with a search for lower electronic states, 2 runs (106 to 115 atoms): 31 to 32 s each on 16 vCPUs (AMD EPYC).", "rev-vdW-DF2 force constants of an adsorbate by finite differences in our DFT code, 2 runs (115 atoms): 940 to 1,299 s each on 16 vCPUs (AMD EPYC, Intel Xeon)."]}